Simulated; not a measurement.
{"formula": "V6O13", "space_group": "C2/m", "property": "the elastic constants, and the bulk, shear and Young's moduli", "method": {"name": "small strains, starting from the crystal as relaxed in BEEF-vdW", "program": "VASP 6.6.1", "run_in": "BEEF-vdW", "as_run": ["VASP strained the relaxed crystal, in BEEF-vdW."], "in_general": "The cell is strained slightly along each independent direction, its atoms are relaxed, and the elastic constants are read from the stresses, in the ground state's own method and magnetic order. The moduli are Hill's means for a dense polycrystal at 0 K. They say how a perfect crystal gives at first, and nothing of when it yields or breaks. Our DFT code, VASP or ABINIT gives the forces and stresses, and our own scripts fit the constants to them. Outside our DFT code they also relax the atoms, and they correct VASP's stress for its cutoff.", "caveats": ["The ground state's runs didn't search the filling of the open d or f shell, so a state of lower energy, perhaps with a gap, may have been missed."]}, "notes": ["VASP strained the relaxed crystal, in BEEF-vdW."], "values": {"bulk_modulus_in_GPa": null, "shear_modulus_in_GPa": null, "Young's_modulus_in_GPa": null}, "structure": {"cell": {"a": 11.992, "b": 3.673, "c": 10.381, "beta": 100.73}, "sites": [["V", "4i", 0.088, 0, 0.6424], ["V", "4i", 0.1461, 0, -0.0015], ["V", "4i", 0.2079, 0, 0.3589], ["O", "2a", 0, 0, 0], ["O", "4i", 0.0625, 0, 0.4042], ["O", "4i", 0.1124, 0, 0.805], ["O", "4i", 0.1751, 0, 0.198], ["O", "4i", 0.2527, 0, 0.5977], ["O", "4i", 0.3199, 0, 0.999], ["O", "4i", 0.3784, 0, 0.3837]], "relaxed_in": "BEEF-vdW", "starting_structure": "a measured one from the Crystallography Open Database"}, "notes_on_the_results": {"notes": ["Stiffness: no result. A strained cell's calculation didn't finish."]}, "run_times": {"this_calculation": ["The learned potential PET-OMat, finite-difference Hessian to precondition DFT's relaxation, 3 runs (19 atoms): 14 to 15 s each on 4 vCPUs (AMD EPYC), summing to 43 s.", "VASP, BEEF-vdW relaxation in a fixed cell for the elastic constants, 2 runs (19 atoms, 1,350 k-points, spin-polarised): 3.0 h (7 steps) and 10 h (9 steps) on 32 vCPUs.", "VASP, BEEF-vdW relaxation in a fixed cell for the elastic constants, unfinished (19 atoms, 1,350 k-points, spin-polarised): 11 h on 32 vCPUs (AMD EPYC).", "Together these used 779 vCPU-hours."]}}